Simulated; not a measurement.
{"formula": "Ba3V2S8", "space_group": "R-3m", "property": "band gap", "method": {"name": "HSE06, without phonons or spin–orbit coupling, but for the values that name the coupling", "program": "dft", "known_error": "We have no test on such crystals, and in our tests on other compounds of early transition metals HSE06 was usually wider than the measured gap, mostly an edge of absorption, by 0.4 to 1.0 eV."}, "notes": ["Coordinates of k are in the reciprocal axes of the conventional cell."], "structure": {"cell": {"a": 6.659, "c": 26.192}, "sites": [["Ba", "3a", 0, 0, 0], ["Ba", "6c", 0, 0, 0.2096], ["V", "6c", 0, 0, 0.4077], ["S", "6c", 0, 0, 0.3265], ["S", "18h", 0.1613, 0.8387, 0.1043]], "relaxed_in": "r²SCAN+rVV10", "starting_structure": "a calculated one from the Open Quantum Materials Database"}, "values": {"band_gap_eV": 2.12, "gap_type": "indirect", "valence_top_at": "Γ", "conduction_bottom_at": "zone-boundary point k = (0.5, 0, 0.5)", "least_direct_gap_eV": 2.37, "least_direct_gap_at": "zone-boundary point k = (0, 0, 1.5)", "band_gap_with_spin_orbit_eV": 2.12}, "ground_state": {"method": "r²SCAN+rVV10", "program": "dft", "energy_above_hull_meV_per_atom": 0, "band_gap_eV": 1.47, "magnetic_order": "none"}, "notes_on_the_results": {"notes": ["Spin–orbit coupling doesn't change the gap in r²SCAN on this structure, and so is taken not to change HSE06's."]}, "run_times": {"this_property": ["HSE06 single point with band energies (13 atoms, 49 k-points, bands at 5 k-points): 18 s on 16 vCPUs (AMD EPYC).", "r²SCAN single point, 2 runs (13 atoms): 4 s (36 k-points) and 9 s (196 k-points) on 4 vCPUs (AMD EPYC).", "r²SCAN single point with band energies, 3 runs (13 atoms, 36 k-points): from 6 s (bands at 11 k-points) to 10 s (bands at 38 k-points) on 4 vCPUs (AMD EPYC), summing to 26 s.", "r²SCAN+SOC single point with band energies (13 atoms, 36 k-points, with a search for the band edges over many further k-points): 9 s on 16 vCPUs (AMD EPYC).", "Together these used 9.8 vCPU-minutes.", "Of these, the runs added for a study of the band edges with spin–orbit coupling (methods run: r²SCAN, r²SCAN+SOC) used 5.0 vCPU-minutes.", "A calculation may also rest on runs that weren't added for it."]}}